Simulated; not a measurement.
{"formula": "CsRuH2Cl8", "space_group": "C2/m", "property": "effective masses", "method": {"name": "r²SCAN+rVV10 without spin–orbit coupling or phonons, as the bare bands' conductivity masses, averaged over each edge's carriers at 300 K", "program": "The DFT code and BoltzTraP2 26.3.1"}, "notes": ["A carrier's mass is the harmonic mean over directions.", "The distance to the next band is the least at one k-point, among the states within 0.1 eV of the edge.", "The masses are averaged over magnetic domains.", "The moments are held in their order, which a real crystal may have lost at 300 K. Another order, even of nearly the same energy, can halve or double a heavy mass.", "Values are capped at 50 mₑ. A heavier mass is only rough, and the interpolation's noise can make it far too light.", "The remaining notes are on the crystal's structure and ground state.", "Without a U, the gap in r²SCAN+rVV10 of a compound with moments on an open d shell can be several times too narrow.", "r²SCAN+rVV10 can choose the wrong magnetic order, or give one to a crystal that really has none."], "caution": "Some of these results are doubtful; see the notes after them.", "structure": {"cell": {"a": 10.468, "b": 6.725, "c": 9.126, "beta": 105.61}, "sites": [["Cs", "2a", 0, 0, 0], ["Ru", "2c", 0, 0, 0.5], ["H", "4i", 0.2882, 0, 0.7662], ["Cl", "4i", 0.2252, 0, 0.5224], ["Cl", "4i", 0.3274, 0, 0.9159], ["Cl", "8j", 0.0307, 0.2448, 0.6827]], "relaxed_in": "r²SCAN+rVV10", "starting_structure": "a calculated one from the Alexandria database"}, "values": {"electron_mass_mₑ": 3.8, "electron_masses_by_direction_mₑ": {"along a": 1.8, "along b": 4.3, "normal to the ab plane": "over 50"}, "electron_density_of_states_mass_mₑ": 8.2, "effective_density_of_conduction_states_at_300_K_per_cm3": 5.9e+20, "distance_to_the_next_conduction_band_of_its_spin_eV": 0.05, "hole_mass_mₑ": 4.8, "hole_masses_by_direction_mₑ": {"along a": 2.4, "along b": 5.0, "normal to the ab plane": "over 50"}, "hole_density_of_states_mass_mₑ": 8.1, "effective_density_of_valence_states_at_300_K_per_cm3": 5.8e+20, "distance_to_the_next_valence_band_of_its_spin_eV": 0.06}, "ground_state": {"method": "r²SCAN+rVV10", "program": "dft", "energy_above_hull_meV_per_atom": 17, "magnetic_order": "antiferromagnetic"}, "notes_on_the_results": {"notes": ["Electrons: 1.82 mₑ along a, 4.31 along b and 160 normal to the ab plane, with a harmonic mean of 3.80. Their density-of-states mass, with all bands and valleys, is 8.20 mₑ. At the edge's own wavevector, the next band of its spin lies 0.15 eV higher. Among the states within 0.1 eV of the edge, that vertical distance falls to about 0.05 eV.", "Holes: 2.40 mₑ along a, 4.95 along b and 2400 normal to the ab plane, with a harmonic mean of 4.85. Their density-of-states mass, with all bands and valleys, is 8.08 mₑ. At the edge's own wavevector, the next band of its spin lies 0.21 eV lower. Among the states within 0.1 eV of the edge, that vertical distance falls to about 0.06 eV.", "The gap of these bands, 0.91 eV, is well under HSE06's, 1.72, so their edges may be other states than the real ones, or have other shapes.", "The magnetic cell is twice as large as the crystal's primitive cell. That folds the bands, so the next band can be the same one, brought from another wavevector.", "The remaining notes are on the crystal's structure and ground state.", "A non-collinear magnetic order, of which none was calculated, is likely to be lower.", "The ground state leaves out spin–orbit coupling, which is strong on Ru, and can change or remove the moments, and with them the order and any gap."], "on_the_method": {"known_error": "We have no test on magnets or on bands as narrow as its electrons' and holes', whose masses depend strongly on the functional, and whose real carriers often hop as small polarons."}}, "run_times": {"this_property": ["r²SCAN+rVV10 single point with band energies, 6 runs (24 atoms, 72 k-points, spin-polarised): from 31 s (bands at 1 k-point) to 2.5 min (bands at 320 k-points) on 16 vCPUs, summing to 8.9 min.", "BoltzTraP2, band interpolation and Boltzmann transport (24 atoms, 20 bands, 581 irreducible k-points): 8 s on 4 vCPUs (Intel Xeon).", "Together these used 2.4 vCPU-hours."]}}